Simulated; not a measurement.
{"formula": "BeSnAs2", "space_group": "I-42d", "property": "point defect", "of": {"defect": "Er on Sn's site"}, "method": {"name": "r²SCAN supercell at one k-point, searched from several starting structures in PBEsol, corrected for its size, and set against HSE06's band edges, with the 4f electrons of Er held in the core, as many as Er³⁺ has", "program": "VASP 6.6.1, with our DFT code for the band edges and the permittivity, and pydefect 0.10.1 for the correction", "known_error": "This sort of defect wasn't checked systematically, but donors' levels deeper than 0.1 eV were 0.4 eV from measured ones on average, and anion vacancies' 0.6 eV; any level at which the 4f shell of Er gains or loses an electron is missing, and so is any charge that needs one; formation energies were 0.5 eV off for Schottky and Frenkel pairs, nearly all in halides, and a like calculation of neutral oxygen vacancies was 0.8 eV off."}, "notes": ["Charges from +1 to −1 were calculated, in a supercell of 48 atoms whose images lie 10.5 Å apart. There, at one mean-value k-point, away from Γ, VASP relaxed seven defect structures with PBEsol, and then, with r²SCAN, the best at each charge that the defect held. A relaxation stops, often at its first step in the second functional, once it is predicted to gain under 4 meV more in the first or 8 meV in the second, and that gain is counted. One that runs out of steps may have up to 50 meV left. The size correction (after Kumagai and Oba) uses a static permittivity of 13.2 to 13.3 by axis.", "The 4f electrons of Er are held in the core, so any band edge, level or trapping that they would bring is left out.", "Only the nearest neighbours are listed, so longer bonds may be left out.", "The remaining notes are on the crystal's structure and ground state.", "With spin–orbit coupling a gap in r²SCAN is usually too narrow, so it needn't be nearer the real one than the gap without."], "structure": {"cell": {"a": 5.613, "c": 11.295}, "sites": [["Be", "4a", 0, 0, 0], ["Sn", "4b", 0, 0, 0.5], ["As", "8d", 0.1974, 0.25, 0.125]], "relaxed_in": "r²SCAN", "starting_structure": "a calculated one from the Materials Project"}, "values": {"host_band_gap_eV": 1.33, "stable_charges": [0, -1], "transition_levels": [{"charges": "0/-1", "above_valence_band_eV": 0.03, "below_conduction_band_eV": 1.31, "kind": "shallow acceptor"}], "formation_energy_with_fermi_level_at_valence_band_top_eV": {"+1": 3.15, "0": 2.39, "-1": 2.42}, "formation_energy_with_fermi_level_in_mid_gap_eV": 1.76, "growth_for_these_energies": {"favours_the_defect": "most", "chemical_potentials_from_elements_at_0_K_eV": {"Er": -3.31, "Sn": -0.29}, "in_equilibrium_with": ["solid BeAs₂ (structure by analogy)", "solid ErAs from the Materials Project", "solid ErBe₃As₃ from Alexandria"]}}, "ground_state": {"method": "r²SCAN", "program": "our DFT code", "energy_above_hull_meV_per_atom": 0, "magnetic_order": "none"}, "notes_on_the_results": {"notes": ["Aligned by the mean electrostatic potential, HSE06's valence-band top lies 0.19 eV below r²SCAN's, and its conduction-band bottom 0.16 eV above r²SCAN's, whose gap is 0.98 eV with the supercell's settings. These values leave out spin–orbit coupling, which narrows the ground state's gap by 0.11 eV. Unless it is said below, a deep level stays put while those edges move, so its depth changes by that edge's shift.", "The level (0/−1) is shallow: no deeper state of its hole was found by a search that began in PBEsol, and a hydrogen-like model with a calculated band mass of 0.38 free-electron masses binds it by roughly 0.029 eV. No positive state was found to be stable in the gap (though the crossing (+1/−1) lies only 0.36 eV inside the valence band).", "At a charge of −1, it has 4 As at 2.71 Å, where Sn had 4 As at 2.62 Å.", "At a charge of +1 it or the atoms near it can rearrange, but the best such structure that was found misses being stable by 0.76 eV where it comes nearest: it has 4 As at 2.74 to 2.80 Å, where Sn had 4 As at 2.62 Å, and lies 0.5 Å off the site.", "The remaining notes are on the crystal's structure and ground state.", "At its size, the gap in r²SCAN is typically 20 to 40% too narrow, by our tests, and can be under half the real one."]}, "run_times": {"this_property": ["Our DFT code, r²SCAN single point (8 atoms, 75 k-points): 9 s on 4 vCPUs (Intel Xeon Platinum 8375C).", "Our DFT code, HSE06 single point with band energies, 2 runs (8 atoms, 75 k-points, bands at 1 k-point): 29 s each on 16 vCPUs.", "Our DFT code, r²SCAN single point with band energies (8 atoms, 5×5×5 k-mesh, bands at 4 k-points): 6 s on 4 vCPUs (AMD EPYC).", "Our DFT code, r²SCAN DFPT Γ-point phonons, permittivity and Born charges with their ground state (8 atoms, 147 k-points, 8×8×8 k-mesh for the density and further k-points of its own for the field's response): 5.8 min on 4 vCPUs (Intel Xeon Platinum 8375C).", "pydefect, finite-size charge corrections, 6 runs: 2 s each on 4 vCPUs (AMD EPYC), summing to 12 s.", "Its runs, timed or not, include those on the perfect crystal, and any on an element, but not those behind its hull of competing phases."]}}